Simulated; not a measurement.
{"formula": "CrTeS", "space_group": "P3m1", "property": "band gap", "method": {"name": "HSE06, without phonons or spin–orbit coupling", "program": "dft", "known_error": "In our tests HSE06 left no gap in two magnets that are measured to have one of about 1 eV or more."}, "notes": ["The calculation keeps the crystal's symmetry, so it could miss a gap that needs orbitals or charges to order, or atoms to pair.", "The remaining notes are on the crystal's structure and ground state.", "Without a U, r²SCAN+rVV10 can turn an insulating sulfide or selenide with moments into a metal, as r²SCAN did GaV₄S₈ in our tests, though most such metals had no gap in HSE06 either.", "r²SCAN+rVV10 can give a metal moments that are too large, or that the real one lacks, and can choose the wrong order.", "r²SCAN's large moments on Cr made several metals' volumes over 5% too large in our tests."], "values": {"band_gap_eV": 0.0}, "structure": {"cell": {"a": 3.476, "c": 6.317}, "sites": [["Cr", "1a", 0, 0, 0], ["Te", "1b", "1/3", "2/3", 0.304], ["S", "1c", "2/3", "1/3", 0.8152]], "relaxed_in": "r²SCAN+rVV10", "starting_structure": "a calculated one from the Alexandria database"}, "ground_state": {"method": "r²SCAN+rVV10", "program": "dft", "energy_above_hull_meV_per_atom": 114, "band_gap_eV": 0.0, "band_gap_with_spin_orbit_eV": 0.0, "magnetic_order": "ferromagnetic"}, "notes_on_the_results": {"notes": ["Neither spin has a gap at the Fermi level in HSE06."]}, "run_times": {"this_property": ["HSE06 single point with band energies, 2 runs (3 atoms, 243 k-points, bands at 4 k-points, spin-polarised): 29 to 32 s each on 16 vCPUs (AMD EPYC).", "PBEsol+U single point, 6 runs (3 atoms, 75 k-points, spin-polarised): 5 to 7 s each on 4 vCPUs (AMD EPYC), summing to 33 s.", "PBEsol+U search for the lowest filling of the orbitals (3 atoms, 75 k-points, spin-polarised, light settings): 3 s on 4 vCPUs (AMD EPYC).", "Together these used 19 vCPU-minutes."]}}